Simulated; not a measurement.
{"formula": "Bi3O4Cl", "space_group": "C2/c", "property": "relaxed structure and ground state", "method": {"name": "PBEsol", "program": "dft", "in_general": "The crystal is relaxed with density functional theory in a plane-wave PAW code, using PBEsol, a GGA functional, with spin. DFT starts from a learned potential's guess (PET-MAD or PET-OMat) where that lies near the starting structure, and from the starting structure too where the guess goes far. A few collinear magnetic orders are tried wherever a moment survives, and the relaxation keeps the starting symmetry unless such an order lowers it. All this is at 0 K, for perfectly ordered crystals, without zero-point energy, spin–orbit coupling, a Hubbard U or long-range dispersion forces.", "caveats": ["Spin–orbit coupling, which is left out, may narrow this gap. In our tests on 266 insulators with bismuth, pooled over methods from PBE and r²SCAN to hybrids and G₀W₀, it took 0.45 eV off the gap in the median, and up to 1.7."]}, "structure": {"cell": {"a": 19.136, "b": 5.663, "c": 5.676, "beta": 107.02}, "sites": [["Bi", "4e", 0, 0.7139, 0.25], ["Bi", "8f", 0.1467, 0.2107, 0.4373], ["O", "8f", 0.0683, 0.4415, 0.501], ["O", "8f", 0.0909, 0.0357, 0.1042], ["Cl", "4c", 0.25, 0.25, 0]], "relaxed_in": "PBEsol", "starting_structure": "a measured one from the Crystallography Open Database", "before_relaxation": {"space_group": "C2/c", "cell": {"a": 19.281, "b": 5.648, "c": 5.695, "beta": 105.65}, "sites": [["Bi", "4e", 0, 0.7075, 0.25], ["Bi", "8f", 0.1466, 0.2078, 0.4332], ["O", "8f", 0.0651, 0.4337, 0.4794], ["O", "8f", 0.0931, 0.0381, 0.1074], ["Cl", "4c", 0.25, 0.25, 0]]}}, "values": {"volume_Å3_per_atom": 18.38, "density_g_per_cm3": 8.2, "formation_energy_eV_per_atom": -1.278, "band_gap_eV": 2.24, "least_direct_gap_eV": 2.34, "magnetic_order": "none"}, "measured": ["Measured at an unlisted temperature: a = 19.281 Å, b = 5.648 Å, c = 5.695 Å and β = 105.65° (Zeitschrift für Kristallographie - New Crystal Structures 213, 695, 1998; COD 8101670). The relaxed volume is 1.5% smaller. In the measured cell, the relaxed fractional coordinates put every atom within 0.13 Å of its measured place."], "notes_on_the_results": {"notes": ["Relaxed Bi₃O₄Cl: space group C2/c, 16 atoms in the primitive cell, 18.38 Å³ per atom, 8.20 g/cm³", "Neighbours: Bi1 has 8 O (4 at 2.24 to 2.36 and 4 at 2.65 to 2.81 Å). Bi2 has 3 O (1 at 2.10, 1 at 2.13 and 1 at 2.14 Å) and 4 Cl (2 at 3.23 and 2 at 3.60 Å) [distorted BiO₃ trigonal pyramid; 1 more O at 3.18 Å]. O1 has 3 Bi (1 at 2.10, 1 at 2.24 and 1 at 2.36 Å). O2 has 4 Bi (2 at 2.13 to 2.14 and 2 at 2.65 to 2.81 Å, the nearest two 121° apart). Cl has 8 Bi (4 at 3.23 and 4 at 3.60 Å). The shortest Bi–Bi distance is 3.71 Å.", "Formation energy: −1.278 eV per atom, from rhombohedral Bi (space group R-3m), O₂ molecules and Cl₂ molecules.", "Magnetism: no moments survive from a start with parallel spins.", "Band gap (PBEsol): 2.24 eV, indirect, from the zone-boundary point k = (0.5, 0.5, 0) to the zone-boundary point k = (1, 0, 0). The least direct gap is 2.34 eV, at the zone-boundary point k = (1, 0, 0). Spin–orbit coupling, which is left out, may narrow this gap. In our tests on 266 insulators with bismuth, pooled over methods from PBE and r²SCAN to hybrids and G₀W₀, it took 0.45 eV off the gap in the median, and up to 1.7. Here k is in the reciprocal axes of the conventional cell."]}, "run_times": {"this_calculation": ["PBEsol single point (16 atoms, 36 k-points, spin-polarised): 12 s on 4 vCPUs (AMD EPYC).", "PBEsol relaxation (16 atoms, 36 k-points, 9 steps): 12 s on 4 vCPUs (AMD EPYC).", "PBEsol relaxation (16 atoms, 128 k-points, 2 steps): 5 s on 16 vCPUs (AMD EPYC).", "PBEsol single point with band energies (16 atoms, 32 k-points, bands at 85 k-points): 9 s on 16 vCPUs (AMD EPYC).", "PBEsol single point with band energies (16 atoms, 32 k-points, bands at 27 k-points): 7 s on 4 vCPUs (AMD EPYC).", "Together these used 5.8 vCPU-minutes."]}}